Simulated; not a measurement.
{"formula": "Cu8Au4In", "space_group": "Pmm2", "property": "Bader charges", "method": {"name": "r²SCAN, with Bader's analysis of the density", "program": "our DFT code", "known_error": "In our tests on over 100 crystals, our DFT code's and VASP's mean charges of an element differed by 0.01 e in the median, and by about 0.3 e at most, in perchlorates, where our DFT code's match a calculation with all the electrons."}, "notes": ["Sites are numbered by element in the order of the structure's list, and are given only where an element's atoms differ by 0.05 e or more.", "A Bader charge is not an oxidation state: in a salt it's usually smaller, and in an alloy it also counts how the atoms share the space.", "Our own script averages the atoms' charges, and gives any maximum of the density on a bond between two like atoms of a non-metal or metalloid to those atoms.", "Electrons between the atoms, as in an electride, count as an atom's unless the density has a maximum there.", "The values leave out spin–orbit coupling."], "structure": {"cell": {"a": 2.809, "b": 4.274, "c": 15.965}, "sites": [["Cu", "1a", 0, 0, 0], ["Cu", "1a", 0, 0, 0.2814], ["Cu", "1b", 0, 0.5, 0.0936], ["Cu", "1b", 0, 0.5, 0.6645], ["Cu", "1c", 0.5, 0, 0.4168], ["Cu", "1c", 0.5, 0, 0.6965], ["Cu", "1d", 0.5, 0.5, 0.2366], ["Cu", "1d", 0.5, 0.5, 0.5253], ["Au", "1a", 0, 0, 0.559], ["Au", "1b", 0, 0.5, 0.3796], ["Au", "1c", 0.5, 0, 0.1405], ["Au", "1d", 0.5, 0.5, 0.9428], ["In", "1a", 0, 0, 0.8346]], "relaxed_in": "r²SCAN", "starting_structure": "a calculated one from the Alexandria database"}, "values": {"mean_charges_e": {"Cu": 0.19, "Au": -0.49, "In": 0.44}, "charges_of_unlike_sites_e": {"Cu1": 0.22, "Cu2": 0.19, "Cu3": 0.27, "Cu4": 0.07, "Cu5": 0.27, "Cu6": -0.01, "Cu7": 0.21, "Cu8": 0.29, "Au1": -0.48, "Au2": -0.46, "Au3": -0.49, "Au4": -0.53}, "mean_basin_volumes_Å3": {"Cu": 12.1, "Au": 18.7, "In": 20.3}}, "ground_state": {"method": "r²SCAN", "program": "our DFT code", "energy_above_hull_meV_per_atom": 93, "magnetic_order": "none"}, "run_times": {"this_property": ["Our DFT code, r²SCAN single point with Bader charges (13 atoms, 432 k-points): 55 s on 16 vCPUs (Intel Xeon)."]}}